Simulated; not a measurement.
{"material": "amorphous SiO₂/largely crystalline HfO₂ with an oxide layer of 75% Al and 25% Sr", "family": "dipole layers between amorphous silica and largely crystalline hafnia", "design": {"dopant": "Al", "codopant": "Sr", "share": 25}, "added_cations_1e14_per_cm2": {"Al": 5.44, "Sr": 1.81}, "method": "Learned potentials made this structure. NEP89 quenched the two films, and PET-MAD relaxed them, and then, with every mass set to 25 u, melted the middle of the stack at 5000 K, held it at 3200 K for 4.5 ps, cooled it to 1400 K in 9 ps and then to 100 K, and relaxed it. r²SCAN at 500 eV (PAW, Γ point, dipole correction) then relaxed it for up to 12 steps, towards 0.12 eV/Å. Atoms tagged 0 stayed where the potentials put them, and those tagged 2 moved as one body. The undoped stacks' and crystalline oxides' values were calculated beforehand in the DFT code, with the same PAW files. A threshold shift is the vacuum step of a blank, which is the same stack with a layer of HfO₂, less this stack's.", "check_against_measurements": "This method missed its check: for six elements, differences between mean shifts were 0.32 V off, where 0.25 was allowed and predicting no change gives 0.44. That supports a large change's direction, and not its size. The other quantities are unchecked. Measured with Al alone, in other stacks: +40 mV for each 10¹⁴/cm² (Suarez-Segovia et al., IEEE Electron Device Letters), and +0.12 V for 0.56 nm of its oxide (Zheng et al., IEEE Transactions on Electron Devices, 2022). Measured with Sr alone, in other stacks: the most negative of five caps of unknown dose (Kirsch et al., Applied Physics Letters, 2008), whose shifts were 0.25 to 0.6 V in size (Sivasubramani et al., VLSI Symposium 2007).", "limits": "There is no silicon channel, gate metal or fixed charge, and the layer was put at the interface by hand. The potentials have no explicit long-range electrostatics. PET-MAD's energies favour large dipoles more than r²SCAN's do, so it probably exaggerates differences between layers. The slab's free faces can set its gap. The melt's height is fixed by an assumed volume for each oxide, which the added thickness mostly repeats.", "note": "This is one small glass. Its step scatters from glass to glass by 0.6 to 1.2 V, depending on the layer, so only the mean of many is a prediction. A state's shares are as the DFT code divides it among the atoms, and another division would give other shares.", "zero_of_the_shifts": "The blank only adds HfO₂ to HfO₂, which should shift nothing, yet its vacuum step lies 0.26 ± 0.05 V from that of the stack with no layer, for an unknown cause. So the zero of these shifts is unsure by about that much, and those from the blank were mostly more negative than the measured ones. This layer's mean shift is negative from the blank and positive from the stack with no layer, so the calculation doesn't show which way it moves a threshold.", "threshold_shift_of_all_cells_V": {"mean": -0.218, "standard_error": 0.081, "cells": 128, "mean_from_the_stack_with_no_layer": 0.046}, "r2SCAN": {"vacuum_step_hafnia_less_silica_eV": 0.342, "slab_gap_eV": 3.701, "highest_filled_state_shares": {"O": 0.94, "Si": 0.0, "Hf": 0.04, "Sr": 0.01, "Al": 0.01}, "lowest_empty_state_shares": {"O": 0.69, "Si": 0.3, "Hf": 0.0, "Sr": 0.0, "Al": 0.0}, "threshold_shift_V": -1.31, "largest_force_left_eV_per_angstrom": 0.106, "dopants": {"Al": {"effective_coordination_number": 4.31, "oxygen_bond_angstrom": 1.797, "share_of_its_oxygens_on_Si": 0.27, "share_of_its_oxygens_on_Hf": 0.64}, "Sr": {"effective_coordination_number": 6.14, "oxygen_bond_angstrom": 2.627, "share_of_its_oxygens_on_Si": 0.31, "share_of_its_oxygens_on_Hf": 0.69}}, "Si_O_Si_bridges": 43, "oxygens_on_one_Si": 9, "O_O_bonds": 0}, "structure_from_the_learned_potentials": {"cell_angstrom": [10.5, 10.5, 29.0], "elements": "O O O Si O O Si O O Si Si Si O O Si Si O Si O Si O Si Si Si O O Si O Si O O O Si Si O O Si O O Si O O Si O O O O O O O O O O Si O Si Si O O Si O O O O O O O O Si O O O O Hf Hf O O O O O O O O Hf Hf O O Hf O O O Hf O O O O Hf Hf O O O O Hf O Hf O O O Hf O Hf Hf O O O O O Hf Hf Hf O O O Hf Hf O O Hf O Hf O O O Hf O Hf O O O O Hf O Hf O Sr O Al Al Al O Al O O O O Al Sr O O O O Al O", "tags": "0110111100111100010000100000110111010111101111010000110011100111100010102121122122212112121111111122221112222122121112211221221112222211211222111111111111111111111", "positions_angstrom": [[9.99, 1.163, 5.542], [7.03, 1.247, 11.054], [10.389, 9.886, 11.751], [6.334, 0.602, 7.332], [10.264, 8.374, 9.509], [9.699, 3.405, 18.05], [9.09, 3.84, 13.58], [8.017, 9.11, 10.684], [8.33, 4.993, 8.034], [7.31, 4.896, 9.298], [0.182, 1.478, 9.331], [4.395, 8.932, 9.901], [5.454, 8.421, 11.007], [0.476, 2.494, 10.537], [10.016, 8.405, 7.922], [2.273, 7.023, 7.152], [2.165, 5.665, 6.254], [6.889, 7.675, 11.092], [5.89, 4.426, 8.618], [10.462, 2.546, 6.331], [2.137, 4.033, 8.323], [7.879, 7.685, 6.108], [3.996, 4.103, 11.884], [8.198, 4.75, 6.417], [9.816, 9.944, 7.421], [5.176, 10.099, 6.78], [4.969, 8.501, 7.002], [7.59, 0.715, 6.313], [6.976, 2.823, 11.567], [7.146, 6.402, 10.086], [8.616, 7.689, 7.546], [5.405, 3.246, 11.786], [1.059, 3.618, 11.53], [9.728, 8.648, 10.994], [2.608, 6.528, 8.677], [7.661, 3.783, 10.415], [9.007, 10.452, 6.096], [2.583, 3.241, 12.07], [3.777, 4.872, 10.44], [7.798, 0.25, 10.058], [0.591, 0.974, 13.749], [3.49, 7.952, 6.557], [3.426, 5.348, 14.68], [9.623, 7.362, 11.873], [9.275, 0.752, 9.732], [2.282, 0.373, 11.792], [8.546, 9.016, 5.345], [0.099, 3.677, 12.84], [6.987, 0.029, 8.696], [0.841, 7.789, 7.201], [8.214, 6.169, 5.574], [1.482, 3.083, 5.97], [2.802, 8.725, 10.256], [1.114, 10.294, 12.797], [6.249, 7.796, 6.264], [5.566, 3.624, 7.219], [2.445, 5.134, 9.516], [7.094, 7.475, 12.658], [1.45, 0.443, 9.275], [2.477, 4.132, 6.738], [10.492, 2.224, 7.914], [8.606, 5.323, 13.407], [4.165, 0.082, 9.829], [8.348, 7.951, 17.723], [4.083, 5.088, 13.156], [5.664, 2.043, 7.532], [4.088, 3.887, 6.591], [4.992, 8.235, 8.59], [2.575, 10.38, 10.298], [6.736, 4.058, 6.17], [1.225, 4.97, 10.606], [9.41, 3.754, 5.987], [3.609, 0.36, 21.642], [8.901, 0.525, 19.602], [2.197, 5.616, 22.126], [8.999, 7.808, 14.826], [2.488, 9.177, 19.974], [8.818, 2.118, 23.606], [8.82, 9.114, 23.607], [1.976, 3.891, 18.17], [1.082, 0.367, 21.841], [6.333, 3.868, 21.842], [0.76, 9.117, 23.653], [5.825, 5.226, 17.334], [10.113, 0.366, 23.233], [7.715, 2.301, 19.927], [10.121, 5.316, 19.76], [2.198, 9.116, 22.127], [4.739, 5.363, 15.669], [8.818, 5.618, 23.608], [0.926, 8.802, 16.263], [6.294, 2.114, 18.327], [7.662, 0.524, 18.018], [6.79, 9.381, 15.992], [4.879, 5.469, 19.256], [3.648, 9.275, 15.704], [4.008, 7.295, 19.394], [1.574, 2.391, 14.88], [8.861, 7.361, 21.649], [3.568, 9.114, 23.6], [8.861, 0.362, 21.65], [0.759, 2.117, 23.654], [1.37, 9.04, 18.18], [5.027, 9.135, 19.461], [1.029, 5.739, 18.418], [6.334, 0.369, 21.841], [3.608, 3.864, 21.643], [1.08, 3.866, 21.838], [4.861, 7.366, 23.228], [2.468, 5.621, 20.022], [7.449, 9.117, 22.134], [2.196, 2.117, 22.126], [7.933, 9.109, 19.969], [6.007, 2.117, 23.655], [4.969, 2.047, 19.862], [4.765, 3.458, 17.783], [0.213, 7.642, 19.013], [4.861, 0.365, 23.227], [10.113, 3.866, 23.232], [0.911, 2.111, 18.375], [2.422, 2.028, 19.936], [1.083, 7.366, 21.84], [6.334, 7.368, 21.843], [3.634, 3.799, 19.463], [4.861, 3.866, 23.227], [6.008, 5.616, 23.655], [5.523, 7.323, 17.694], [6.582, 9.128, 17.867], [10.447, 0.026, 18.448], [7.448, 2.118, 22.133], [3.566, 2.114, 23.597], [3.568, 5.618, 23.598], [0.761, 5.615, 23.653], [10.113, 7.366, 23.232], [10.215, 2.119, 20.029], [8.839, 7.129, 19.594], [3.61, 7.362, 21.642], [5.08, 0.525, 17.63], [10.063, 5.766, 16.9], [8.858, 3.865, 21.65], [7.448, 5.617, 22.135], [6.008, 9.119, 23.654], [3.85, 0.327, 19.537], [0.62, 1.76, 16.427], [9.368, 10.234, 15.806], [7.592, 5.717, 16.315], [3.711, 0.339, 16.448], [8.838, 4.24, 16.686], [8.846, 6.949, 16.333], [9.294, 3.449, 15.128], [8.701, 7.011, 13.319], [2.554, 0.352, 17.886], [3.236, 1.55, 15.312], [1.598, 9.014, 13.574], [2.562, 7.255, 18.0], [2.212, 8.432, 15.093], [5.468, 7.806, 14.867], [2.913, 6.872, 14.707], [7.629, 5.618, 19.977], [7.224, 3.596, 17.355], [7.958, 2.87, 12.852], [9.211, 3.688, 19.828], [2.284, 4.27, 14.978]]}, "structure_after_r2SCAN": {"cell_angstrom": [10.5, 10.5, 29.0], "elements": "O O O Si O O Si O O Si Si Si O O Si Si O Si O Si O Si Si Si O O Si O Si O O O Si Si O O Si O O Si O O Si O O O O O O O O O O Si O Si Si O O Si O O O O O O O O Si O O O O Hf Hf O O O O O O O O Hf Hf O O Hf O O O Hf O O O O Hf Hf O O O O Hf O Hf O O O Hf O Hf Hf O O O O O Hf Hf Hf O O O Hf Hf O O Hf O Hf O O O Hf O Hf O O O O Hf O Hf O Sr O Al Al Al O Al O O O O Al Sr O O O O Al O", "tags": "0110111100111100010000100000110111010111101111010000110011100111100010102121122122212112121111111122221112222122121112211221221112222211211222111111111111111111111", "positions_angstrom": [[9.99, 1.163, 5.542], [7.048, 1.199, 11.023], [10.382, 9.836, 11.726], [6.334, 0.602, 7.332], [10.293, 8.362, 9.49], [9.819, 3.254, 17.914], [9.165, 3.736, 13.49], [8.039, 9.073, 10.654], [8.33, 4.993, 8.034], [7.31, 4.896, 9.298], [0.203, 1.442, 9.303], [4.416, 8.934, 9.907], [5.492, 8.434, 11.0], [0.528, 2.472, 10.471], [10.016, 8.405, 7.922], [2.273, 7.023, 7.152], [2.165, 5.665, 6.254], [6.912, 7.659, 11.075], [5.89, 4.426, 8.618], [10.462, 2.546, 6.331], [2.137, 4.033, 8.323], [7.879, 7.685, 6.108], [4.052, 4.047, 11.793], [8.198, 4.75, 6.417], [9.816, 9.944, 7.421], [5.176, 10.099, 6.78], [4.969, 8.501, 7.002], [7.59, 0.715, 6.313], [7.02, 2.774, 11.518], [7.143, 6.394, 10.054], [8.616, 7.689, 7.546], [5.455, 3.195, 11.703], [1.129, 3.577, 11.468], [9.746, 8.595, 10.973], [2.608, 6.528, 8.677], [7.692, 3.756, 10.375], [9.007, 10.452, 6.096], [2.654, 3.172, 11.946], [3.826, 4.853, 10.372], [7.829, 0.213, 10.042], [0.607, 0.893, 13.688], [3.49, 7.952, 6.557], [3.479, 5.243, 14.575], [9.639, 7.273, 11.783], [9.301, 0.717, 9.711], [2.263, 0.382, 11.713], [8.546, 9.016, 5.345], [0.165, 3.602, 12.755], [6.987, 0.029, 8.696], [0.841, 7.789, 7.201], [8.214, 6.169, 5.574], [1.482, 3.083, 5.97], [2.825, 8.716, 10.247], [1.144, 10.237, 12.729], [6.249, 7.796, 6.264], [5.566, 3.624, 7.219], [2.47, 5.132, 9.508], [7.14, 7.407, 12.623], [1.463, 0.401, 9.197], [2.477, 4.132, 6.738], [10.492, 2.224, 7.914], [8.646, 5.203, 13.279], [4.176, 0.078, 9.792], [8.502, 7.732, 17.584], [4.144, 5.03, 13.05], [5.664, 2.043, 7.532], [4.088, 3.887, 6.591], [4.992, 8.235, 8.59], [2.585, 10.368, 10.242], [6.736, 4.058, 6.17], [1.265, 4.966, 10.601], [9.41, 3.754, 5.987], [3.791, 0.112, 21.461], [9.034, 0.32, 19.442], [2.379, 5.369, 21.946], [9.16, 7.651, 14.715], [2.666, 8.936, 19.789], [9.0, 1.87, 23.426], [9.001, 8.866, 23.427], [2.126, 3.676, 18.009], [1.264, 0.119, 21.661], [6.515, 3.62, 21.661], [0.942, 8.87, 23.473], [5.956, 5.003, 17.166], [10.295, 0.118, 23.053], [7.829, 2.066, 19.746], [10.377, 5.125, 19.646], [2.38, 8.869, 21.946], [4.794, 5.213, 15.548], [9.0, 5.37, 23.428], [1.042, 8.656, 16.119], [6.442, 1.893, 18.141], [7.81, 0.298, 17.839], [6.937, 9.154, 15.86], [5.071, 5.25, 19.087], [3.75, 9.171, 15.489], [4.164, 7.079, 19.211], [1.607, 2.286, 14.821], [9.043, 7.113, 21.469], [3.75, 8.867, 23.419], [9.043, 0.114, 21.47], [0.941, 1.87, 23.474], [1.52, 8.845, 18.031], [5.188, 8.931, 19.271], [1.219, 5.534, 18.263], [6.516, 0.121, 21.661], [3.79, 3.616, 21.463], [1.262, 3.619, 21.658], [5.043, 7.119, 23.048], [2.671, 5.415, 19.83], [7.631, 8.87, 21.954], [2.378, 1.87, 21.946], [8.084, 8.874, 19.795], [6.189, 1.869, 23.474], [5.119, 1.827, 19.674], [4.902, 3.247, 17.6], [0.374, 7.444, 18.854], [5.042, 0.118, 23.046], [10.295, 3.618, 23.052], [1.027, 1.927, 18.283], [2.573, 1.803, 19.766], [1.265, 7.118, 21.66], [6.516, 7.12, 21.663], [3.8, 3.582, 19.289], [5.043, 3.619, 23.047], [6.19, 5.369, 23.475], [5.658, 7.109, 17.52], [6.745, 8.889, 17.737], [10.6, -0.179, 18.332], [7.63, 1.87, 21.953], [3.748, 1.867, 23.417], [3.75, 5.37, 23.418], [0.943, 5.368, 23.473], [10.295, 7.118, 23.052], [10.312, 1.939, 19.873], [9.044, 6.877, 19.424], [3.792, 7.115, 21.462], [5.203, 0.344, 17.431], [10.202, 5.584, 16.768], [9.04, 3.617, 21.47], [7.63, 5.37, 21.955], [6.19, 8.871, 23.474], [4.006, 0.114, 19.358], [0.696, 1.581, 16.337], [9.468, 10.071, 15.749], [7.732, 5.53, 16.156], [3.81, 0.209, 16.28], [8.961, 4.079, 16.571], [8.992, 6.758, 16.194], [9.437, 3.316, 15.009], [8.753, 6.887, 13.238], [2.687, 0.153, 17.722], [3.277, 1.435, 15.172], [1.685, 8.937, 13.423], [2.718, 7.057, 17.808], [2.302, 8.334, 14.934], [5.525, 7.641, 14.802], [2.967, 6.761, 14.583], [7.936, 5.227, 19.721], [7.353, 3.375, 17.149], [8.019, 2.773, 12.782], [9.291, 3.583, 19.653], [2.326, 4.174, 14.844]]}, "run_times": ["melt and quench of 2 cells with the learned potential PET-MAD, 64 runs (163 atoms): 3,071 to 5,896 s each on 4 vCPUs (AMD EPYC, Intel Xeon).", "r²SCAN relaxation, 128 runs (163 atoms): 116 to 960 s each on 16 vCPUs (AMD EPYC, Intel Xeon).", "HSE06 single point, 4 runs (163 atoms): 497 to 855 s each on 16 vCPUs (AMD EPYC, Intel Xeon)."]}